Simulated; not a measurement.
{"what": "Decomposition of SiCl2F2 in the gas", "formula": "SiCl2F2", "about": "The first step by which one uncharged molecule falls into two, in the gas, which competes with atomic layer deposition. Routes of several steps, chains of radicals, reactions between molecules and those on surfaces weren't searched, and any of them can be far faster. The molecule is a precursor, a co-reactant or a possible by-product of a cycle that deposits a conductor, and may never have been made. Formulas show which atoms are joined, and no multiple bonds.", "method": {"program": "The DFT code, in Gaussian basis sets, with all electrons and scalar relativity (X2C), but for the values that are marked as in plane waves.", "search": "The learned potential OrbMol-v2 searched each species' shapes, conformers and spins. It also ranked the breaking of every bond outside a ring, and the usual eliminations, in which an atom or group moves through a ring of up to six to another that then leaves. It sought the saddles of up to six with low products. DFT followed the loss of each ligand from a metal, and what the potential found likeliest of the rest. Retro-ene steps, those that break two bonds of a ring, and most within one alkyl group weren't searched.", "structures": "The lowest few forms of each low spin, and the saddles, were relaxed in PBE0-D3(BJ), which also gave the harmonic vibrations. That used x2c-TZVPPall on C and H, and the energies' basis on other atoms.", "energies": "Single points on those structures, each with a search for lower electronic states, in x2c-TZVPPall (quadruple zeta from K on) with added diffuse functions, and with no counterpoise correction. Open shells are unrestricted, and so is a singlet where that lowers it. Each species has the spin that is lowest in ωB97M-V, which is the main method, and a saddle has the molecule's. ωB97M(2) is a double hybrid, which can fail badly for a partly filled d shell.", "CCSD(T)": "On restricted Hartree–Fock orbitals, in x2c-TZVPPall, plus MP2's change on going to x2c-QZVPPall with added diffuse functions. Hf to Hg instead have cc-pwCVTZ-PP and cc-pwCVQZ-PP, with core potentials. The valence is correlated, with any shells just under it. It isn't extrapolated to a complete basis.", "plane_waves": "Four functionals that are used on metals' surfaces are shown for comparison, and enter no rate. They are PAW single points on the same structures and spins, with 10 Å or more between periodic images, and cutoffs centred on 510 or 570 eV. RPBE has no dispersion, and optB88-vdW is close kin to rev-vdW-DF2, so their agreement shows little.", "thermal_terms": "An ideal gas of rigid rotors with unscaled harmonic vibrations, in one conformer. The entropy of modes under about 100 cm⁻¹ is damped by Grimme's formula. All the methods share these terms, and the spin–orbit shift.", "charges_and_bond_orders": "Intrinsic charges come from the DFT code's own form of intrinsic atomic orbitals, and bond orders are Wiberg–Mayer indices in similar orbitals.", "rates": "A channel with a saddle has transition-state theory's rate, with no tunnelling. One without is a rough ceiling, as no path was calculated: the equilibrium constant, times the rate at which its products would rejoin at every collision of hard spheres 5 Å across. That ceiling and kT/h cap every channel. A barrier to rejoining, a change of spin or the need to line up can make the real rate lower by powers of ten. Each is then slowed to 100 Pa of N2 by Lindemann and Hinshelwood's formula, with strong collisions and harmonic states. They're forward rates alone, and an error of 10 kJ/mol changes one 8-fold at 300 °C. The shared entropies' error can be tenfold too, and isn't in the spread."}, "check_against_measurements": "On 36 measured main-group bond enthalpies (nearly all to H, halogens or alkyls, and none of them to Ga or In), ωB97M-V is off by a mean of 10 kJ/mol (3.1%), and passes the marks that were set beforehand. Against 5 measured rates of silanes' and aluminium alkyls' eliminations at high pressure, the rates were off by a mean factor of 18.1 in ωB97M-V, 19.8 in PBE0-D3(BJ) and 86.0 in r²SCAN-D4. As free-energy barriers, in ωB97M-V, 8 differences between them of over 0.2 eV (0.68 on average) were 29% off, and 100% had the right sign. So ωB97M-V missed our pass mark (tenfold, with differences under 50% off and 85% right in sign). No transition metal's rate was checked, nor the slowing at low pressure.", "searched": {"starts_of_the_molecule": 16, "channels_ranked_by_the_learned_potential": 5, "saddles_sought": 0, "saddles_that_it_found": 0}, "channels": [{"reaction": "SiCl2F2 → SiClF2 + Cl", "how": "a covalent bond breaks", "products_less_the_molecule": {"enthalpy_at_298_K_kJ_per_mol": {"ωB97M-V": 486.7, "PBE0-D3(BJ)": 468.2, "r²SCAN-D4": 468.6, "ωB97M(2)": 480.6, "CCSD(T)": 477.7}, "agreement": "They agree on its sign, and span 19 kJ/mol, or 4% of ωB97M-V's.", "the_same_in_plane_waves": {"rev-vdW-DF2": 458.6, "r²SCAN+rVV10": 471.0, "optB88-vdW": 454.1, "RPBE": 431.9}, "spin–orbit_shift_within_those_kJ_per_mol (only degenerate radicals' and atoms' first-order lowering)": -3.7, "PBE0-D3(BJ)_entropy_at_298_K_and_1_bar_J_per_mol_K": 147}, "ceiling_on_the_forward_rate_at_300_°C": {"log10_per_s_in_100_Pa_of_N2": {"ωB97M-V": -27.7, "PBE0-D3(BJ)": -26.1, "r²SCAN-D4": -26.1, "ωB97M(2)": -27.1, "CCSD(T)": -26.9}, "in_ωB97M-V": {"at_high_pressure": {"log10_per_s": -26.8, "Arrhenius_energy_kJ_per_mol": 485, "log10_of_the_prefactor_per_s": 17.4}, "log10_of_the_share_of_10_Pa_of_this_reactant_that_this_step_alone_would_split_at_equilibrium": -16.3}}}], "these_channels_together": {"conditions": "10 Pa of the vapour in 100 Pa of N2. In ωB97M-V at 300 °C the fastest is SiCl2F2 → SiClF2 + Cl, which has only a ceiling. It's for single molecules, with no oligomer counted.", "fastest_of_them_at_300_°C": "the same in every method", "log10_of_the_ceiling_on_the_forward_rate_per_s": {"100 °C": {"ωB97M-V": -50.8, "PBE0-D3(BJ)": -48.3, "r²SCAN-D4": -48.4, "ωB97M(2)": -50.0, "CCSD(T)": -49.6}, "200 °C": {"ωB97M-V": -36.7, "PBE0-D3(BJ)": -34.8, "r²SCAN-D4": -34.8, "ωB97M(2)": -36.1, "CCSD(T)": -35.8}, "300 °C": {"ωB97M-V": -27.7, "PBE0-D3(BJ)": -26.1, "r²SCAN-D4": -26.1, "ωB97M(2)": -27.1, "CCSD(T)": -26.9}, "400 °C": {"ωB97M-V": -21.4, "PBE0-D3(BJ)": -20.1, "r²SCAN-D4": -20.1, "ωB97M(2)": -21.0, "CCSD(T)": -20.8}}, "spread_across_methods_in_powers_of_ten": {"100 °C": 2.5, "200 °C": 2.0, "300 °C": 1.6, "400 °C": 1.3}, "°C_at_which_the_ceiling_on_the_forward_rate_reaches_0.01_per_s": {"ωB97M-V": "over 800", "PBE0-D3(BJ)": "over 800", "r²SCAN-D4": "over 800", "ωB97M(2)": "over 800", "CCSD(T)": "over 800"}, "°C_at_which_SiCl2F2 → SiClF2 + Cl_alone_would_split_1%_of_10_Pa_of_its_reactant_at_equilibrium": {"ωB97M-V": "over 800", "PBE0-D3(BJ)": "over 800", "r²SCAN-D4": "over 800", "ωB97M(2)": "over 800", "CCSD(T)": "over 800"}}, "species": [{"species": "SiCl2F2", "spin_in_ωB97M-V": "singlet", "in_PBE0-D3(BJ)": {"bond_lengths_Å": {"Si–F": [1.57], "Si–Cl": [2.01]}, "dipole_moment_D": 0.69, "highest_filled_level_eV": -9.94, "orbital_gap_eV": 9.39, "zero_point_energy_kJ_per_mol": 26.0, "entropy_at_298_K_J_per_mol_K": 323, "atoms_Å": "F 0.000 0.000 0.000; Si 1.239 0.807 -0.529; F 2.284 -0.228 -1.077; Cl 2.057 1.836 0.988; Cl 0.656 2.016 -2.021"}}, {"species": "Cl", "spin_in_ωB97M-V": "doublet"}, {"species": "SiClF2", "spin_in_ωB97M-V": "doublet", "in_PBE0-D3(BJ)": {"bond_lengths_Å": {"Si–F": [1.58], "Si–Cl": [2.04]}, "atoms_Å": "F 0.000 0.000 0.000; Si 1.476 -0.575 -0.040; F 1.357 -2.148 -0.190; Cl 2.434 0.175 -1.672"}}], "relaxed_again_in_plane_waves": {"method": "From the same search, relaxed in rev-vdW-DF2 with the spin held, and with vibrations by finite differences. Its entropy is harmonic, at 1 bar, with softer modes raised to 50 cm⁻¹.", "species": [{"species": "SiCl2F2", "in_rev-vdW-DF2": {"spin": "singlet", "entropy_at_298_K_J_per_mol_K": 325, "wavenumbers_cm⁻¹_(imaginary_as_negative)": "164 195 261 296 305 493 632 872 945"}}]}, "run_times": ["search over shapes, conformers and spins, with the learned potential OrbMol-v2, 2 runs (4 to 5 atoms): 12 to 14 s each on 4 vCPUs (AMD EPYC).", "rev-vdW-DF2 relaxations and vibrations in plane waves, in the DFT code (5 atoms): 368 s on 8 vCPUs (AMD EPYC).", "single points in four functionals in plane waves, in the DFT code, 4 runs (1 to 5 atoms): 58 to 276 s each on 8 vCPUs (AMD EPYC).", "PBE0-D3(BJ) relaxations and vibrations, in the DFT code, 3 runs (1 to 5 atoms): 5 to 73 s each on 4 vCPUs (AMD EPYC).", "single points in four functionals, with PBE0's charges and bond orders, in the DFT code, 3 runs (1 to 5 atoms): 4 to 26 s each on 4 vCPUs (AMD EPYC).", "survey of the ways to fall apart, with the learned potential OrbMol-v2 (5 atoms): 19 s on 4 vCPUs (Intel Xeon).", "CCSD(T) in a triple-zeta basis, and MP2 in a quadruple-zeta one, in the DFT code (5 atoms): 12 s on 8 vCPUs (AMD EPYC).", "CCSD(T) in a triple-zeta basis, and MP2 in a quadruple-zeta one, in the DFT code, 2 runs (1 to 4 atoms): 3 to 37 s each on 4 vCPUs (AMD EPYC)."]}